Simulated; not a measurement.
{"formula": "MgNH", "space_group": "P6/m", "property": "self-trapping of a carrier as a small polaron", "of": {"carrier": "electron"}, "method": {"name": "r²SCAN supercell at one k-point, searched from several distortions in PBEsol, with the carrier's self-interaction avoided by taking its energy from an orbital of the distorted, neutral cell and its forces from a run with a twentieth of it", "program": "VASP 6.6.1, with our DFT code for the permittivities", "known_error": "In 34 cases in oxides and halides, of which only three were free holes, it agreed with measurement on whether a carrier traps itself."}, "notes": ["A starting distortion around a single atom was calculated for Mg, and for no other element.", "Only a few of the crystal's bonds and sites were distorted, so a trap elsewhere isn't ruled out.", "The remaining notes are on the crystal's structure and ground state.", "A real form can lie above another if it is made at high pressure or temperature. DFT can also misrank two forms, as r²SCAN puts rutile above anatase, and hcp Co above bcc.", "The gap in r²SCAN is typically 20 to 30% too narrow, by our tests."], "caution": "The crystal's structure or ground state is in some doubt; see the notes after the results.", "values": {"trapping_energy_eV": 0.0}, "structure": {"cell": {"a": 11.551, "c": 3.683}, "sites": [["Mg", "6j", 0.0709, 0.4269, 0], ["Mg", "6k", 0.1342, 0.7181, 0.5], ["N", "6j", 0.1376, 0.632, 0], ["N", "6k", 0.0756, 0.3459, 0.5], ["H", "6j", 0.2377, 0.6649, 0], ["H", "6k", 0.0571, 0.2493, 0.5]], "relaxed_in": "r²SCAN", "starting_structure": "a measured one from the Crystallography Open Database"}, "ground_state": {"method": "r²SCAN", "program": "our DFT code", "energy_above_hull_meV_per_atom": 6, "magnetic_order": "none"}, "notes_on_the_results": {"notes": ["The supercell has 108 atoms, and its images lie 11.0 Å apart. In that cell, at one mean-value k-point, away from Γ, VASP relaxed three starting distortions with PBEsol, in which none bound the electron, and then the likeliest of them with r²SCAN. In r²SCAN, at that k-point, the undistorted cell's lowest empty orbital is 72% on N, 14% on Mg and 14% on H, counting only what lies within spheres about the atoms, which would miss much of it if it is s-like.", "No self-trapped electron was found. From the likeliest starting structure it spread too far to count as localised in both functionals, even when the forces that it exerts on the atoms were artificially increased. So the trapping energy is given as 0. A large polaron, wider than the cell, isn't ruled out.", "The remaining notes are on the crystal's structure and ground state.", "The crystal lies 6 meV per atom above another structure of this formula, one from our own calculations in space group Pnma."]}, "run_times": {"this_property": ["Our DFT code, r²SCAN single point (36 atoms, 24 k-points): 11 s on 4 vCPUs (Intel Xeon).", "Our DFT code, r²SCAN DFPT Γ-point phonons, permittivity and Born charges with their ground state (36 atoms, 72 k-points, further k-points of its own for the field's response): 1.7 min on 16 vCPUs (AMD EPYC)."]}}